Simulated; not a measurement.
{"formula": "AcNiZn2", "space_group": "Cmcm", "property": "optical response and colour of a metal", "method": {"name": "r²SCAN", "program": "dft", "known_error": "In our tests on 21 metals, its reflectance near 633 nm missed the measured one by 4 percentage points in the median, but by 19 to 28 in copper, TiN and AuAl₂, and in an earlier test by 38 in VN."}, "notes": ["The spectrum is that of independent particles, without local fields or spin–orbit coupling. The free electrons' damping isn't calculated, but taken as 0.1 eV. The transitions between bands are smeared by 0.1 eV, and their lifetimes, which would smooth peaks and dips, are left out.", "A reflectance is a flat surface's at normal incidence, and the colour is that of its mirror reflection in daylight. They and ε are means over polarisations. The film is free-standing and has that mean ε, and the sunlight is AM1.5G. The sphere is far smaller than the wavelength, and a value for a range is a mean over photon energy.", "The lowest plasmon is taken as the first energy at which ε₁ rises through zero with an ε₂ under 2, or under 5 if that zero is sharp. The strongest peak of energy loss can lie far higher. Over 8 eV ε₁ often grazes zero, so the plasmon can be many eV wide, and another zero could have counted. Its energy hasn't been tested against measurement."], "values": {"unscreened_plasma_energy_of_free_electrons_eV": 4.13, "least_unscreened_plasma_energy_over_polarisations_eV": 3.05, "polarisation_of_plasmon_and_onset": "along a", "lowest_plasmon_eV": 11.3, "interband_onset_eV": null, "reflectance_percent": {"450 nm": 59, "550 nm": 55, "633 nm": 58, "650 nm": 58}, "permittivity_at_633_nm": {"ε1": -4.9, "ε2": 21}, "interband_ε2": {"0.5 eV": 63, "0.75 eV": 51, "1 eV": 40, "1.25 eV": 32, "1.5 eV": 23, "2 eV": 20, "3 eV": 13, "5 eV": 5.7}, "plasmonic_quality_−ε1/ε2_at_633_nm": 0.23, "colour_CIELAB": {"L*": 80, "a*": 2, "b*": -2, "C*": 3}, "sunlight_absorbed_by_an_opaque_piece_percent": 37, "daylight_through_a_10_nm_film_percent": 23, "width_of_hyperbolic_range_eV": 0.0, "absorption_of_a_small_sphere_in_water_um2_per_um3": {"400 to 700 nm": 15, "700 to 1350 nm": 5.2}, "mean_interband_ε2_from_800_to_2500_nm": 40}, "structure": {"cell": {"a": 4.076, "b": 10.491, "c": 7.467}, "sites": [["Ac", "4c", 0, 0.0495, 0.25], ["Ni", "4c", 0, 0.7779, 0.25], ["Zn", "8f", 0, 0.3236, 0.0588]], "relaxed_in": "r²SCAN", "starting_structure": "a calculated one from the Open Quantum Materials Database"}, "ground_state": {"method": "r²SCAN", "program": "dft", "energy_above_hull_meV_per_atom": 0, "magnetic_order": "none"}, "notes_on_the_results": {"notes": ["The free electrons' plasma energy is 4.13 eV (5.0 along a, 3.1 along b and 4.1 along c). The plasmon is given for light polarised along a, where the crystal conducts best. With the transitions between bands, the lowest plasmon lies at 11.30 eV, where that polarisation's ε₁ rises through zero and ε₂, with the free electrons' part, is 1.0.", "For light polarised along a, the ε₂ of the transitions between bands is already over 1 at 0.3 eV, the lowest energy that is looked at, so no onset is given. A clear window, in which it stays under 1 just above the plasmon, is looked for only where the plasmon lies under 5 eV.", "At 633 nm, by axis, ε is −6.3 + 17i along a, −9.5 + 32i along b and 1.2 + 15i along c. Depending on the polarisation, it reflects 59% along a, 67% along b and 47% along c, a contrast of 20 points.", "The absorption of a small sphere of it in water has no strong, clear peak between 0.5 and 5 eV, but rises to 93 μm² per μm³ by 5 eV. The sphere's plasmon needs ε₁ near −3.5 and a small ε₂.", "From 1.87 eV to 2.55 eV, ε₁ is negative for one polarisation and positive for another, and that is the widest of several such stretches. But to count as hyperbolic it has to be larger in size than ε₂ in both, and no such range is 0.05 eV wide. Within that stretch it comes nearest at 2.28 eV, where ε is −3.1 + 16i along a, −9.5 + 22i along b and 3.4 + 17i along c."]}, "run_times": {"this_property": ["r²SCAN single point with independent-particle optics (8 atoms, 432 k-points, 81 empty bands, k·p interpolation between the k-points): 50 min on 4 vCPUs (Intel Xeon 6975P-C)."]}}